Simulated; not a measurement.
{"formula": "Mn2NiGe2", "space_group": "Pmc2_1", "property": "Bader charges", "method": {"name": "r²SCAN, with Bader's analysis of the density", "program": "our DFT code", "known_error": "In our tests on over 100 crystals, our DFT code's and VASP's mean charges of an element differed by 0.01 e in the median, and by about 0.3 e at most, in perchlorates, where our DFT code's match a calculation with all the electrons."}, "notes": ["Sites are numbered by element in the order of the structure's list, and are given only where an element's atoms differ by 0.05 e or more.", "A Bader charge is not an oxidation state: in a salt it's usually smaller, and in an alloy it also counts how the atoms share the space.", "Our own script averages the atoms' charges, and gives any maximum of the density on a bond between two like atoms of a non-metal or metalloid to those atoms.", "Electrons between the atoms, as in an electride, count as an atom's unless the density has a maximum there.", "The remaining notes are on the crystal's structure and ground state.", "A non-collinear magnetic order, of which none was calculated, may be lower.", "r²SCAN can give a metal moments that are too large, or that the real one lacks, and can choose the wrong order.", "r²SCAN's large moments on Mn made several metals' volumes over 5% too large in our tests."], "values": {"mean_charges_e": {"Mn": 0.51, "Ni": -0.22, "Ge": -0.4}, "charges_of_unlike_sites_e": {"Ge1": -0.34, "Ge2": -0.46}, "mean_basin_volumes_Å3": {"Mn": 11.3, "Ni": 13.1, "Ge": 18.0}}, "structure": {"cell": {"a": 3.932, "b": 7.148, "c": 5.104}, "sites": [["Mn", "2a", 0, 0.0105, 0], ["Mn", "2a", 0, 0.3509, 0.2293], ["Ni", "2b", 0.5, 0.455, 0.5051], ["Ge", "2a", 0, 0.3093, 0.7348], ["Ge", "2b", 0.5, 0.1455, 0.262]], "relaxed_in": "r²SCAN", "starting_structure": "a calculated one from the Open Quantum Materials Database"}, "ground_state": {"method": "r²SCAN", "program": "our DFT code", "energy_above_hull_meV_per_atom": 144, "magnetic_order": "antiferromagnetic"}, "notes_on_the_results": {"notes": ["The remaining notes are on the crystal's structure and ground state.", "The crystal's relaxation began in space group Pmma with 10 atoms in the primitive cell, and didn't keep that symmetry.", "Against the structure on which the magnetic orders were first compared, the lowest one's relaxation shifts atoms by up to 0.33 Å."]}, "run_times": {"this_property": ["Our DFT code, r²SCAN single point with Bader charges (10 atoms, 630 k-points, spin-polarised): 1.7 min on 16 vCPUs (AMD EPYC)."]}}